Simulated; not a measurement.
{"formula": "C8H10N4NiO6", "space_group": "P2_1/c", "property": "electric field gradients and quadrupole couplings", "method": {"name": "r²SCAN+rVV10", "program": "our DFT code", "known_error": "In our tests on 74 crystals, none a known magnet or with a U, 83 quadrupole couplings lay typically 10% from the measured ones, but small ones can be far off, and in four salts with nearly degenerate d orbitals Fe's Mössbauer splittings were mostly 1.6 to 3 times too large."}, "notes": ["The gradients are for atoms at rest. Vzz is the tensor's principal value of largest size. A coupling is the size of eQVzz/h, for the isotope's tabulated quadrupole moment Q (Stone, IAEA, INDC(NDS)-0833, 2021). A site's number counts its element's sites in the structure's order.", "The gradient at Ni is less sure than the known error says. In our repeats of gradients over 0.3 × 10²¹ V/m² that passed our other checks, our DFT code's and VASP's sizes differed by over a quarter at 17 of 48 sites of Ni and 12 of 44 of Ir, against 4% of all others.", "The gradients are those of the magnetic state, whose order, uneven filling of the orbitals or slight distortion can give a site a gradient or an asymmetry that the structure's symmetry forbids. Where it makes a site's atoms differ, the largest is given. An NQR line leaves out the hyperfine field of that order, which would split it.", "Our tests had no ²H, and no ¹⁴N in a molecule. Where water or a CH₃, NH₃ or NH₄ group turns, a measured coupling is an average, and can be far smaller.", "The remaining notes are on the crystal's structure and ground state.", "Without a U, the gap in r²SCAN+rVV10 of a compound with moments on an open d shell can be several times too narrow.", "r²SCAN+rVV10 can choose the wrong magnetic order, or give one to a crystal that really has none."], "caution": "Some of these results are doubtful; see the notes after them.", "structure": {"cell": {"a": 5.031, "b": 11.209, "c": 9.095, "beta": 99.14}, "sites": [["Ni", "2a", 0, 0, 0], ["C", "4e", 0.014, 0.2423, 0.9101], ["C", "4e", 0.0689, 0.6383, 0.086], ["C", "4e", 0.2147, 0.1822, 0.833], ["C", "4e", 0.2485, 0.638, 0.9861], ["O", "4e", 0.2482, 0.071, 0.8616], ["O", "4e", 0.2885, 0.0256, 0.1863], ["O", "4e", 0.3411, 0.2402, 0.7495], ["N", "4e", 0.1094, 0.675, 0.4992], ["N", "4e", 0.2667, 0.7508, 0.9378], ["H", "4e", 0.0091, 0.5637, 0.1477], ["H", "4e", 0.3107, 0.1105, 0.214], ["H", "4e", 0.3595, 0.568, 0.9417], ["H", "4e", 0.3812, 0.7238, 0.3605], ["H", "4e", 0.4658, 0.5079, 0.6741]], "relaxed_in": "r²SCAN+rVV10", "starting_structure": "a measured one from the Crystallography Open Database"}, "values": {"sites": {"Ni": {"Vzz_1e21_V_per_m2": -2.07, "asymmetry": 0.21, "isotope": "61Ni", "quadrupole_coupling_size_MHz": 8.12, "highest_NQR_line_MHz": 4.09}, "C1": {"Vzz_1e21_V_per_m2": -1.61, "asymmetry": 0.48}, "C2": {"Vzz_1e21_V_per_m2": 1.82, "asymmetry": 0.54}, "C3": {"Vzz_1e21_V_per_m2": 3.4, "asymmetry": 0.32}, "C4": {"Vzz_1e21_V_per_m2": -2.64, "asymmetry": 0.16}, "O1": {"Vzz_1e21_V_per_m2": 10.4, "asymmetry": 0.77, "isotope": "17O", "quadrupole_coupling_size_MHz": 6.43, "highest_NQR_line_MHz": 1.77}, "O2": {"Vzz_1e21_V_per_m2": -11.9, "asymmetry": 0.78, "isotope": "17O", "quadrupole_coupling_size_MHz": 7.34, "highest_NQR_line_MHz": 2.01}, "O3": {"Vzz_1e21_V_per_m2": -12.8, "asymmetry": 0.59, "isotope": "17O", "quadrupole_coupling_size_MHz": 7.94, "highest_NQR_line_MHz": 2.25}, "N1": {"Vzz_1e21_V_per_m2": 7.25, "asymmetry": 0.78, "Vzz_axis": "at 19° to its shortest bond (to N)", "isotope": "14N", "quadrupole_coupling_size_MHz": 3.58, "highest_NQR_line_MHz": 3.39}, "N2": {"Vzz_1e21_V_per_m2": 5.7, "asymmetry": 0.9, "Vzz_axis": "towards a neighbouring N", "isotope": "14N", "quadrupole_coupling_size_MHz": 2.82, "highest_NQR_line_MHz": 2.75}, "H1": {"Vzz_1e21_V_per_m2": 2.9, "asymmetry": 0.06, "isotope": "2H", "quadrupole_coupling_size_MHz": 0.2, "highest_NQR_line_MHz": 0.153}, "H2": {"Vzz_1e21_V_per_m2": 3.11, "asymmetry": 0.12, "isotope": "2H", "quadrupole_coupling_size_MHz": 0.215, "highest_NQR_line_MHz": 0.168}, "H3": {"Vzz_1e21_V_per_m2": 2.93, "asymmetry": 0.08, "isotope": "2H", "quadrupole_coupling_size_MHz": 0.203, "highest_NQR_line_MHz": 0.156}, "H4": {"Vzz_1e21_V_per_m2": 3.22, "asymmetry": 0.13, "isotope": "2H", "quadrupole_coupling_size_MHz": 0.222, "highest_NQR_line_MHz": 0.174}, "H5": {"Vzz_1e21_V_per_m2": 3.02, "asymmetry": 0.13, "isotope": "2H", "quadrupole_coupling_size_MHz": 0.209, "highest_NQR_line_MHz": 0.163}}}, "ground_state": {"method": "r²SCAN+rVV10", "program": "our DFT code", "energy_above_hull_meV_per_atom": 164, "magnetic_order": "ferromagnetic", "kind_of_order_is_decided_in_this_method": false}, "notes_on_the_results": {"notes": ["By Löwdin's projections, N1's p orbital along the axis of Vzz holds 1.03 electrons, and the two across it 1.41 each on average; N2's p orbital along the axis of Vzz holds 1.08 electrons, and the two across it 1.39 each on average. These counts move charge from anions to cations, so they compare only between sites with like neighbours, and to about 0.03 electron. In our tests such counts followed large changes of a gradient, but not always those of about 10%.", "Where the asymmetry is near 1, Vzz's sign and axis say little.", "The remaining notes are on the crystal's structure and ground state.", "The magnetic order is undecided, since the lowest states are too close to rank with confidence."]}, "run_times": {"this_property": ["Our DFT code, r²SCAN+rVV10 single point with electric field gradients (58 atoms, 84 k-points, spin-polarised): 1.9 min on 16 vCPUs (Intel Xeon).", "Our DFT code, r²SCAN+rVV10 single point (58 atoms, 84 k-points, spin-polarised): 2.7 min on 16 vCPUs (Intel Xeon).", "Together these used 74 vCPU-minutes."]}}